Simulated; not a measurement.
{"formula": "BiGaRh2S6", "space_group": "P2_1/m", "property": "effective masses", "method": {"name": "r²SCAN without spin–orbit coupling or phonons, as the bare bands' conductivity masses, averaged over each edge's carriers at 300 K", "program": "The DFT code and BoltzTraP2 26.3.1", "known_error": "We have no test on the edges of a gap that may lie between d levels, whose masses depend strongly on the functional."}, "notes": ["A carrier's mass is the harmonic mean over directions.", "The distance to the next band is the least at one k-point, among the states within 0.1 eV of the edge.", "Spin–orbit coupling on its heavy atoms can change the masses markedly.", "Coordinates of k are in the reciprocal axes of the conventional cell."], "caution": "Some of these results are doubtful; see the notes after them.", "structure": {"cell": {"a": 10.569, "b": 3.668, "c": 11.506, "beta": 116.11}, "sites": [["Bi", "2e", 0.097, 0.25, 0.3704], ["Ga", "2e", 0.6622, 0.25, 0.9172], ["Rh", "2e", 0.2508, 0.25, 0.7552], ["Rh", "2e", 0.4568, 0.25, 0.3543], ["S", "2e", 0.0492, 0.25, 0.7996], ["S", "2e", 0.2504, 0.25, 0.1447], ["S", "2e", 0.457, 0.25, 0.7223], ["S", "2e", 0.6343, 0.25, 0.5693], ["S", "2e", 0.6398, 0.25, 0.1034], ["S", "2e", 0.8554, 0.25, 0.3921]], "relaxed_in": "r²SCAN", "starting_structure": "a calculated one from the Open Quantum Materials Database"}, "values": {"electron_mass_mₑ": 0.88, "electron_masses_by_direction_mₑ": {"along b": 0.52, "at 3° from [101]": 0.74, "at 9° from [10−1]": 8.4}, "electron_density_of_states_mass_mₑ": 2.5, "effective_density_of_conduction_states_at_300_K_per_cm3": 1e+20, "conduction_bottom_at": "near k = (0.17, 0.31, −0.17)", "distance_to_the_next_conduction_band_eV": 0.06, "hole_mass_mₑ": 1.3, "hole_masses_by_direction_mₑ": {"at 9° from the normal to the bc plane": 0.7, "along b": 1.7, "at 9° from c": 3.1}, "hole_density_of_states_mass_mₑ": 1.5, "effective_density_of_valence_states_at_300_K_per_cm3": 4.7e+19, "valence_top_at": "zone-boundary point k = (0.5, 0, 0)", "distance_to_the_next_valence_band_eV": 0.13}, "ground_state": {"method": "r²SCAN", "program": "dft", "energy_above_hull_meV_per_atom": 3, "magnetic_order": "none"}, "notes_on_the_results": {"notes": ["The gap of these bands, 0.86 eV, is well under HSE06's with spin–orbit coupling, 1.55, but HSE06 can overstate the gaps of such compounds, so either may be the nearer.", "The remaining notes are on the crystal's structure and ground state.", "Spin–orbit coupling narrows the gap in r²SCAN little, if at all. In our tests on such compounds of Pb, Bi or Po, that gap was typically 20 to 30% narrower than HSE06's, which may itself be too wide."]}, "run_times": {"this_property": ["r²SCAN single point with band energies, 6 runs (20 atoms, 70 k-points): from 10 s (bands at 1 k-point) to 54 s (bands at 320 k-points) on 16 vCPUs (AMD EPYC), summing to 3.6 min.", "BoltzTraP2, band interpolation and Boltzmann transport (20 atoms, 5 bands, 535 irreducible k-points): 7 s on 4 vCPUs (AMD EPYC).", "Together these used 58 vCPU-minutes."]}}